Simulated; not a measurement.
{"material": "amorphous SiO₂/largely crystalline HfO₂ with an oxide layer of 50% Ta and 50% V", "family": "dipole layers between amorphous silica and largely crystalline hafnia", "design": {"dopant": "Ta", "codopant": "V", "share": 50}, "added_cations_1e14_per_cm2": {"Ta": 3.63, "V": 3.63}, "method": "Learned potentials made this structure. NEP89 quenched the two films, and PET-MAD relaxed them, and then, with every mass set to 25 u, melted the middle of the stack at 5000 K, held it at 3200 K for 4.5 ps, cooled it to 1400 K in 9 ps and then to 100 K, and relaxed it. r²SCAN at 500 eV (PAW, Γ point, dipole correction) then relaxed it for up to 12 steps, towards 0.12 eV/Å. Atoms tagged 0 stayed where the potentials put them, and those tagged 2 moved as one body. The undoped stacks' and crystalline oxides' values were calculated beforehand in the DFT code, with the same PAW files. A threshold shift is the vacuum step of a blank, which is the same stack with a layer of HfO₂, less this stack's.", "check_against_measurements": "This method missed its check: for six elements, differences between mean shifts were 0.32 V off, where 0.25 was allowed and predicting no change gives 0.44. That supports a large change's direction, and not its size. The other quantities are unchecked. No measured shift was compared for V.", "limits": "There is no silicon channel, gate metal or fixed charge, and the layer was put at the interface by hand. The potentials have no explicit long-range electrostatics. PET-MAD's energies favour large dipoles more than r²SCAN's do, so it probably exaggerates differences between layers. The slab's free faces can set its gap. The melt's height is fixed by an assumed volume for each oxide, which the added thickness mostly repeats.", "note": "This is one small glass. Its step scatters from glass to glass by 0.6 to 1.2 V, depending on the layer, so only the mean of many is a prediction. A state's shares are as the DFT code divides it among the atoms, and another division would give other shares.", "zero_of_the_shifts": "The blank only adds HfO₂ to HfO₂, which should shift nothing, yet its vacuum step lies 0.26 ± 0.05 V from that of the stack with no layer, for an unknown cause. So the zero of these shifts is unsure by about that much, and those from the blank were mostly more negative than the measured ones.", "threshold_shift_of_all_cells_V": {"mean": -0.324, "standard_error": 0.056, "cells": 124, "mean_from_the_stack_with_no_layer": -0.07}, "r2SCAN": {"vacuum_step_hafnia_less_silica_eV": -1.334, "slab_gap_eV": 2.111, "highest_filled_state_shares": {"Si": 0.0, "O": 0.94, "Hf": 0.06, "V": 0.0, "Ta": 0.0}, "lowest_empty_state_shares": {"Si": 0.01, "O": 0.23, "Hf": 0.0, "V": 0.71, "Ta": 0.05}, "threshold_shift_V": 0.174, "largest_force_left_eV_per_angstrom": 0.076, "dopants": {"Ta": {"effective_coordination_number": 4.65, "oxygen_bond_angstrom": 1.907, "share_of_its_oxygens_on_Si": 0.18, "share_of_its_oxygens_on_Hf": 0.47}, "V": {"effective_coordination_number": 3.69, "oxygen_bond_angstrom": 1.716, "share_of_its_oxygens_on_Si": 0.24, "share_of_its_oxygens_on_Hf": 0.35}}, "Si_O_Si_bridges": 44, "oxygens_on_one_Si": 8, "O_O_bonds": 0}, "structure_from_the_learned_potentials": {"cell_angstrom": [10.5, 10.5, 30.0], "elements": "Si Si O O Si O Si O Si Si O O O O O O Si O O Si O O Si O O O O O Si O O O O Si O O Si Si O O Si O Si Si O O Si Si O O O O O O Si O O O O O O O Si O O Si O Si Si O O Si O O O O O O Hf O Hf O O O Hf O O O O O O O Hf O O Hf O O O Hf O Hf Hf Hf Hf O Hf O Hf Hf O Hf O O O O O Hf O O Hf Hf O O Hf Hf O O O O O O O O O Hf Hf O O O Hf O Hf Hf O O O V Ta Ta O O O O O O O V V O Ta V O Ta O O O O O O O O", "tags": "0101000011100001110111100100111111100110000111000101011000111001111011102221111221112111112212221111212212212112212121122121211112111222112111121111111111111111111111111111", "positions_angstrom": [[4.026, 0.804, 6.108], [8.002, 3.715, 11.905], [7.85, 9.579, 5.262], [8.054, 6.84, 9.513], [6.425, 9.243, 6.02], [7.815, 1.216, 8.476], [9.622, 6.257, 5.937], [5.628, 2.714, 8.755], [4.863, 7.617, 11.023], [2.891, 2.415, 10.729], [1.224, 5.457, 11.644], [0.784, 2.546, 5.417], [5.471, 4.987, 5.468], [0.204, 5.222, 5.237], [9.85, 6.064, 7.556], [5.605, 7.649, 9.57], [6.764, 1.873, 9.57], [1.782, 9.867, 9.404], [6.724, 6.075, 7.529], [6.554, 6.434, 9.065], [10.42, 4.338, 9.686], [3.76, 3.718, 10.282], [0.443, 4.079, 11.227], [9.876, 7.841, 5.59], [8.093, 5.905, 5.428], [4.46, 9.174, 11.317], [2.8, 4.302, 5.356], [1.184, 4.244, 7.43], [7.399, 6.585, 12.462], [5.989, 0.686, 10.363], [1.587, 6.243, 9.174], [2.319, 1.898, 9.314], [7.879, 6.1, 13.943], [4.778, 4.045, 9.054], [5.818, 5.119, 9.648], [3.598, 0.368, 7.642], [8.024, 10.09, 8.386], [2.063, 6.516, 10.73], [5.875, 7.055, 12.169], [4.524, 2.376, 5.952], [1.084, 0.961, 5.72], [5.212, 10.276, 5.636], [9.383, 9.387, 5.832], [8.674, 8.075, 10.343], [7.638, 5.245, 11.591], [3.775, 1.292, 11.547], [1.238, 4.073, 5.818], [2.177, 0.593, 8.43], [4.113, 4.438, 7.609], [2.128, 0.072, 13.828], [6.049, 7.687, 5.621], [3.676, 6.51, 10.914], [2.629, 0.649, 5.24], [8.05, 9.493, 9.876], [5.028, 0.186, 11.561], [6.734, 9.429, 7.622], [9.28, 9.691, 7.437], [1.032, 0.646, 7.308], [7.559, 2.773, 10.662], [1.556, 2.91, 11.503], [0.439, 10.222, 11.704], [10.432, 10.447, 5.139], [4.257, 4.004, 6.052], [5.875, 0.118, 12.97], [4.741, 4.346, 14.665], [0.933, 9.161, 10.574], [10.217, 8.272, 9.972], [0.467, 5.274, 8.45], [0.653, 4.25, 16.431], [1.82, 8.019, 11.251], [10.457, 0.054, 15.237], [6.55, 6.152, 5.935], [5.457, 10.019, 24.049], [7.923, 8.599, 22.707], [2.908, 10.142, 24.162], [8.863, 9.984, 13.475], [9.186, 10.216, 20.065], [0.126, 1.422, 22.094], [7.353, 3.442, 18.473], [10.431, 10.17, 24.205], [9.759, 1.596, 23.852], [9.567, 7.633, 15.485], [9.444, 6.67, 20.069], [6.36, 3.307, 20.215], [9.526, 4.933, 23.72], [1.225, 1.629, 18.592], [2.372, 0.468, 16.639], [1.199, 7.158, 18.057], [1.226, 3.3, 20.45], [0.142, 5.03, 22.015], [3.019, 6.8, 24.09], [7.947, 4.748, 22.536], [5.233, 1.559, 20.057], [0.523, 3.259, 23.999], [8.392, 6.625, 24.18], [6.679, 10.204, 22.479], [6.714, 6.872, 20.565], [0.826, 4.346, 18.082], [5.407, 5.142, 22.123], [5.843, 8.022, 16.26], [5.487, 1.543, 22.244], [5.062, 8.546, 20.038], [4.162, 8.482, 23.601], [1.852, 3.255, 22.473], [7.662, 10.172, 18.405], [2.675, 8.509, 22.186], [1.564, 10.205, 22.556], [7.171, 9.723, 16.371], [4.214, 1.296, 23.853], [10.289, 1.369, 20.026], [6.197, 5.186, 18.575], [9.584, 8.274, 23.757], [0.332, 6.685, 24.061], [5.414, 8.556, 22.031], [2.753, 5.047, 22.246], [9.106, 2.986, 19.895], [5.74, 1.986, 24.861], [4.973, 5.03, 20.157], [0.126, 8.465, 22.1], [8.61, 3.205, 24.561], [6.888, 6.574, 22.663], [2.607, 3.223, 18.807], [7.998, 1.115, 23.131], [3.888, 3.269, 20.373], [4.282, 5.183, 23.755], [7.738, 6.697, 18.818], [6.584, 1.456, 18.466], [4.035, 10.284, 20.28], [3.837, 3.714, 17.097], [3.438, 3.26, 23.924], [1.312, 10.193, 20.443], [4.343, 9.287, 15.61], [3.779, 1.539, 18.577], [5.511, 7.012, 24.037], [2.692, 1.391, 22.332], [1.646, 6.709, 22.492], [10.211, 4.736, 19.872], [6.563, 10.246, 20.368], [5.97, 4.538, 24.541], [6.89, 3.549, 16.431], [2.584, 10.391, 18.803], [8.796, 8.415, 18.385], [10.385, 8.517, 19.655], [6.8, 3.052, 23.622], [7.154, 3.337, 13.257], [9.176, 1.049, 17.825], [0.676, 9.724, 18.044], [3.755, 4.914, 15.936], [7.241, 10.06, 14.303], [0.296, 0.813, 16.838], [7.41, 6.658, 16.654], [4.609, 1.736, 14.954], [3.38, 8.488, 18.586], [6.561, 8.289, 14.429], [0.592, 8.387, 13.629], [9.629, 3.658, 12.092], [1.97, 4.922, 15.704], [0.305, 9.9, 13.48], [8.716, 6.321, 15.483], [9.811, 4.961, 15.871], [3.421, 0.29, 15.115], [2.518, 6.908, 19.011], [6.196, 8.413, 18.341], [6.213, 2.893, 14.862], [8.386, 7.758, 11.903], [3.14, 5.263, 18.892], [7.259, 1.348, 14.982], [8.736, 4.945, 18.443], [4.077, 6.868, 20.379], [1.446, 6.978, 20.412], [0.569, 2.64, 16.173], [4.43, 6.438, 16.384]]}, "structure_after_r2SCAN": {"cell_angstrom": [10.5, 10.5, 30.0], "elements": "Si Si O O Si O Si O Si Si O O O O O O Si O O Si O O Si O O O O O Si O O O O Si O O Si Si O O Si O Si Si O O Si Si O O O O O O Si O O O O O O O Si O O Si O Si Si O O Si O O O O O O Hf O Hf O O O Hf O O O O O O O Hf O O Hf O O O Hf O Hf Hf Hf Hf O Hf O Hf Hf O Hf O O O O O Hf O O Hf Hf O O Hf Hf O O O O O O O O O Hf Hf O O O Hf O Hf Hf O O O V Ta Ta O O O O O O O V V O Ta V O Ta O O O O O O O O", "tags": "0101000011100001110111100100111111100110000111000101011000111001111011102221111221112111112212221111212212212112212121122121211112111222112111121111111111111111111111111111", "positions_angstrom": [[4.026, 0.804, 6.108], [7.966, 3.813, 11.839], [7.85, 9.579, 5.262], [7.962, 6.943, 9.507], [6.425, 9.243, 6.02], [7.815, 1.216, 8.476], [9.622, 6.257, 5.937], [5.628, 2.714, 8.755], [4.797, 7.697, 10.944], [2.827, 2.468, 10.679], [1.162, 5.493, 11.664], [0.784, 2.546, 5.417], [5.471, 4.987, 5.468], [0.204, 5.222, 5.237], [9.85, 6.064, 7.556], [5.47, 7.674, 9.458], [6.774, 1.89, 9.556], [1.825, 9.858, 9.408], [6.724, 6.075, 7.529], [6.486, 6.479, 9.041], [10.392, 4.357, 9.686], [3.722, 3.752, 10.247], [0.394, 4.114, 11.232], [9.876, 7.841, 5.59], [8.093, 5.905, 5.428], [4.42, 9.25, 11.266], [2.8, 4.302, 5.356], [1.184, 4.244, 7.43], [7.374, 6.685, 12.371], [5.984, 0.721, 10.35], [1.561, 6.258, 9.195], [2.253, 1.931, 9.275], [7.622, 6.258, 13.914], [4.778, 4.052, 9.046], [5.791, 5.15, 9.652], [3.598, 0.368, 7.642], [8.024, 10.09, 8.386], [1.996, 6.561, 10.756], [5.874, 7.16, 12.034], [4.524, 2.376, 5.952], [1.084, 0.961, 5.72], [5.212, 10.276, 5.636], [9.383, 9.387, 5.832], [8.666, 8.133, 10.327], [7.724, 5.363, 11.515], [3.696, 1.336, 11.472], [1.238, 4.073, 5.818], [2.177, 0.593, 8.43], [4.113, 4.438, 7.609], [1.922, 0.423, 13.697], [6.049, 7.687, 5.621], [3.606, 6.593, 10.935], [2.629, 0.649, 5.24], [8.041, 9.555, 9.897], [4.954, 0.27, 11.502], [6.734, 9.429, 7.622], [9.28, 9.691, 7.437], [1.032, 0.646, 7.308], [7.556, 2.834, 10.619], [1.515, 2.954, 11.49], [0.324, 10.316, 11.577], [10.432, 10.447, 5.139], [4.257, 4.004, 6.052], [5.714, 0.34, 12.942], [4.588, 4.748, 14.537], [0.887, 9.196, 10.537], [10.196, 8.3, 9.888], [0.467, 5.274, 8.45], [0.472, 4.635, 16.244], [1.702, 8.053, 11.302], [10.282, 0.388, 15.137], [6.55, 6.152, 5.935], [5.257, 10.593, 23.898], [7.722, 9.174, 22.555], [2.707, 10.716, 24.011], [8.726, 10.295, 13.351], [8.955, 10.799, 20.001], [-0.079, 2.004, 21.954], [7.131, 3.984, 18.343], [10.23, 10.744, 24.054], [9.558, 2.17, 23.701], [9.278, 7.976, 15.265], [9.3, 7.184, 19.9], [6.119, 3.802, 20.074], [9.325, 5.507, 23.568], [1.03, 2.087, 18.435], [2.186, 0.851, 16.505], [1.277, 7.405, 17.622], [0.987, 3.801, 20.29], [-0.038, 5.602, 21.85], [2.818, 7.374, 23.939], [7.746, 5.322, 22.384], [5.022, 2.048, 19.897], [0.322, 3.833, 23.848], [8.191, 7.199, 24.029], [6.478, 10.778, 22.328], [6.598, 7.532, 20.466], [0.631, 4.765, 17.89], [5.218, 5.688, 21.974], [5.621, 8.426, 16.164], [5.286, 2.118, 22.092], [4.876, 9.045, 19.909], [3.962, 9.056, 23.45], [1.651, 3.829, 22.322], [7.445, 10.689, 18.267], [2.474, 9.083, 22.035], [1.363, 10.78, 22.405], [6.998, 10.111, 16.269], [4.013, 1.87, 23.702], [10.095, 1.929, 19.887], [5.989, 5.723, 18.512], [9.384, 8.849, 23.606], [0.131, 7.259, 23.91], [5.207, 9.126, 21.9], [2.552, 5.621, 22.094], [8.885, 3.516, 19.712], [5.539, 2.56, 24.71], [4.707, 5.475, 20.042], [-0.087, 9.008, 21.942], [8.409, 3.779, 24.41], [6.688, 7.148, 22.512], [2.4, 3.683, 18.654], [7.797, 1.689, 22.98], [3.638, 3.702, 20.267], [4.081, 5.757, 23.604], [7.553, 7.24, 18.72], [6.396, 1.984, 18.315], [3.816, 10.79, 20.17], [3.663, 4.217, 17.002], [3.238, 3.834, 23.773], [1.092, 10.771, 20.334], [4.185, 9.715, 15.447], [3.587, 2.011, 18.408], [5.31, 7.586, 23.886], [2.492, 1.965, 22.181], [1.445, 7.284, 22.341], [10.025, 5.256, 19.672], [6.344, 10.779, 20.214], [5.77, 5.112, 24.39], [6.712, 3.987, 16.286], [2.395, 10.86, 18.689], [8.593, 8.967, 18.316], [10.131, 9.123, 19.636], [6.599, 3.627, 23.47], [6.995, 3.553, 13.125], [9.0, 1.468, 17.67], [0.498, 10.12, 17.988], [3.562, 5.336, 15.762], [7.118, 10.378, 14.238], [0.118, 1.22, 16.697], [7.198, 7.088, 16.578], [4.385, 2.158, 14.801], [3.235, 8.999, 18.415], [6.421, 8.614, 14.364], [0.48, 8.689, 13.635], [9.582, 3.682, 12.099], [1.785, 5.262, 15.478], [0.154, 10.18, 13.377], [8.462, 6.65, 15.404], [9.61, 5.332, 15.737], [3.225, 0.69, 14.969], [2.362, 7.403, 18.799], [6.002, 8.885, 18.21], [6.035, 3.248, 14.744], [8.425, 7.836, 11.899], [2.899, 5.696, 18.878], [7.027, 1.678, 14.923], [8.534, 5.474, 18.291], [3.942, 7.36, 20.221], [1.266, 7.655, 20.156], [0.381, 3.022, 15.993], [4.183, 6.872, 16.233]]}, "run_times": ["melt and quench of 2 cells with the learned potential PET-MAD, 64 runs (172 atoms): 1,992 to 7,139 s each on 4 vCPUs (AMD EPYC, Intel Xeon).", "r²SCAN relaxation, 128 runs (172 atoms): 123 to 1,000 s each on 16 vCPUs (AMD EPYC, Intel Xeon).", "HSE06 single point, 4 runs (172 atoms): 624 to 1,039 s each on 16 vCPUs (AMD EPYC, Intel Xeon)."]}